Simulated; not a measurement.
{"formula": "Pd8Al2Te", "space_group": "C2/m", "property": "orbital make-up of the electronic states", "method": {"name": "r²SCAN, with Löwdin's projections of the states", "program": "our DFT code", "known_error": "In our tests on 61 crystals, our DFT code and VASP agreed within 0.05 eV on a centre and 1 point on a share nine times in ten, but another choice of orbitals often changes a share by 10 to 60% of itself, and typically moves a centre by 0.1 eV, or by 0.3 for an early metal's d and 0.7 for a metal's p."}, "notes": ["Our DFT code projects the states on free atoms' orbitals, made orthogonal by Löwdin's method, and our own script averages over energy, so counts and shares are approximate.", "A shell's centre is the mean energy of the middle 80% of its filled states, over all its element's atoms, and its marks are the means around their 10% and 90% points. Its count includes its share of the bonds, so a formally empty shell has one too.", "Energies are from the Fermi level, and states are counted down to −12 eV, or −17 for Al 3p, Te 5s and Te 5p. A shell may have gaps between its marks, so its centre is a mean and needn't be a level. Weight in a distant band can pull a mark far out, and the centre too.", "Densities of states are of both spins, and are converged to about 5%, except beside narrow peaks and in dips. Those at the Fermi level are averaged over about 0.1 eV, so beside a steep edge they take in its tail.", "The rest of the states lies in shells that aren't named, such as most elements' outer s, or in no orbital, as between the atoms. Most metals' empty p shells aren't projected on, so their neighbours' counts and shares take in part of that weight.", "These states are calculated without spin–orbit coupling, which would split Te 5p."], "structure": {"cell": {"a": 14.805, "b": 4.024, "c": 6.131, "beta": 108.96}, "sites": [["Pd", "4i", 0.0972, 0, 0.4676], ["Pd", "4i", 0.172, 0, 0.9478], ["Pd", "4i", 0.3036, 0, 0.7065], ["Pd", "4i", 0.4674, 0, 0.2547], ["Al", "4i", 0.3088, 0, 0.3105], ["Te", "2a", 0, 0, 0]], "relaxed_in": "r²SCAN", "starting_structure": "a calculated one from the Alexandria database"}, "values": {"filled_shells": {"Pd 4d": {"electrons_per_atom": 9.4, "centre_eV": -2.93, "lower_mark_eV": -4.9, "upper_mark_eV": -1.2}, "Al 3p": {"electrons_per_atom": 2.0, "centre_eV": -3.83, "lower_mark_eV": -5.9, "upper_mark_eV": -0.8}, "Te 5s": {"electrons_per_atom": 1.7, "centre_eV": -12.69, "lower_mark_eV": -13.3, "upper_mark_eV": -5.2}, "Te 5p": {"electrons_per_atom": 3.9, "centre_eV": -4.99, "lower_mark_eV": -6.5, "upper_mark_eV": -0.9}}, "states_at_the_fermi_level_per_eV_per_atom": 0.42, "mean_states_per_eV_per_atom_in_ranges_from_the_fermi_level": {"−1.5 to 0 eV": 0.87, "−0.3 to 0 eV": 0.42, "0 to 0.3 eV": 0.38, "0 to 1.5 eV": 0.3}, "shares_at_the_fermi_level_percent": {"Pd 4d": 53, "Al 3p": 16, "Te 5p": 12, "Te 5s": 2, "the rest": 17}, "states_at_the_fermi_level_per_eV_per_atom_of_its_element": {"Pd 4d": 0.31, "Al 3p": 0.38, "Te 5s": 0.085, "Te 5p": 0.56}}, "ground_state": {"method": "r²SCAN", "program": "our DFT code", "energy_above_hull_meV_per_atom": 18, "magnetic_order": "none"}, "notes_on_the_results": {"notes": ["Within 1.5 eV of the Fermi level the density of states, per eV and atom and averaged over about 0.1 eV, is highest (1.84) at −1.30 eV. Within 1.5 eV of the Fermi level it is lowest (0.21) at the upper end of that range."]}, "run_times": {"this_property": ["Our DFT code, r²SCAN single point with density of states (11 atoms, 486 k-points, 3,468-point k-mesh for the density of states): 70 s on 16 vCPUs (AMD EPYC)."]}}